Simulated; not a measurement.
{"formula": "LiBaB9O15", "space_group": "R-3c", "property": "relaxed structure and ground state", "method": {"name": "r²SCAN", "program": "VASP 6.6.1", "in_general": "The crystal is relaxed with density functional theory in VASP, a plane-wave PAW code, using r²SCAN, a meta-GGA functional, with spin. DFT starts from a learned potential's guess (PET-MAD or PET-OMat) where that lies near the starting structure, and from the starting structure too where the guess goes far. A few collinear magnetic orders are tried wherever a moment survives, and the relaxation keeps the starting symmetry unless such an order lowers it. All this is at 0 K, for perfectly ordered crystals, without zero-point energy, spin–orbit coupling, a Hubbard U or long-range dispersion forces. VASP gives the energies, forces and stresses, and our own optimiser moves the atoms and the cell, with the stress corrected for the finite cutoff."}, "values": {"volume_Å3_per_atom": 11.5, "density_g_per_cm3": 2.67, "formation_energy_eV_per_atom": -2.698, "cohesive_energy_eV_per_atom": 6.59, "band_gap_eV": 6.22, "least_direct_gap_eV": 6.22, "magnetic_order": "none"}, "structure": {"cell": {"a": 11.022, "c": 17.059}, "sites": [["Li", "6a", 0, 0, 0.25], ["Ba", "6b", 0, 0, 0], ["B", "18e", 0.4309, 0, 0.25], ["B", "36f", 0.0653, 0.269, 0.1889], ["O", "18e", 0.1728, 0, 0.25], ["O", "36f", 0.0158, 0.2684, 0.9722], ["O", "36f", 0.1055, 0.5511, 0.7937]], "relaxed_in": "r²SCAN", "starting_structure": "a measured one from the Crystallography Open Database", "before_relaxation": {"space_group": "R-3c", "cell": {"a": 10.964, "c": 17.033}, "sites": [["Li", "6a", 0, 0, 0.25], ["Ba", "6b", 0, 0, 0], ["B", "18e", 0.4306, 0, 0.25], ["B", "36f", 0.0646, 0.268, 0.1887], ["O", "18e", 0.1716, 0, 0.25], ["O", "36f", 0.016, 0.2688, 0.9725], ["O", "36f", 0.1067, 0.5514, 0.7933]]}}, "measured": ["The calculation began from the structure of COD 4336051 (Wu et al., Inorganic Chemistry, 2013, doi:10.1021/ic4015465)."], "notes_on_the_results": {"notes": ["Relaxed LiBaB₉O₁₅: space group R-3c, 52 atoms in the primitive cell, 11.50 Å³ per atom, 2.67 g/cm³", "Neighbours: Li has 3 O at 1.90 Å [LiO₃ trigonal plane]. Ba has 12 O (6 at 2.91 and 6 at 3.07 Å). B1 has 4 O (2 at 1.46 and 2 at 1.48 Å). B2 has 3 O (2 at 1.35 and 1 at 1.40 Å). O1 has 2 B at 1.40 Å (120° apart) and 1 Li at 1.90 Å. O2 and O3 have 2 B at 1.35 to 1.48 Å (119 to 122° apart) and 1 Ba at 2.91 to 3.07 Å.", "Formation energy: −2.698 eV per atom, from bcc Li (space group Im-3m), bcc Ba (space group Im-3m), α-rhombohedral B (space group R-3m) and O₂ molecules.", "Magnetism: no moments survive from a start with parallel spins.", "Band gap (r²SCAN): 6.22 eV, direct, at Γ."]}, "run_times": {"this_calculation": ["The learned potential PET-MAD, first guess at the structure, which DFT may not use (52 atoms): 15 s on 4 vCPUs (AMD EPYC).", "VASP, r²SCAN single point, 2 runs (52 atoms): 5.7 min (50 k-points) and 7.0 min (3×3×3 k-mesh, spin-polarised, light settings) on 16 vCPUs (Intel Xeon).", "The learned potential PET-OMat, finite-difference Hessian to precondition DFT's relaxation (52 atoms): 12 s on 4 vCPUs (AMD EPYC).", "VASP, r²SCAN relaxation (52 atoms, 3×3×3 k-mesh, 3 steps): 11 min on 16 vCPUs (AMD EPYC).", "VASP, r²SCAN single point with band energies (52 atoms, 3×3×3 k-mesh, bands at 30 k-points): 17 min on 16 vCPUs (AMD EPYC).", "Together these used 11 vCPU-hours."]}}